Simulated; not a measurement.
{"material": "amorphous SiO₂/largely crystalline HfO₂ with an oxide layer of 50% B and 50% Zr", "family": "dipole layers between amorphous silica and largely crystalline hafnia", "design": {"dopant": "B", "codopant": "Zr", "share": 50}, "added_cations_1e14_per_cm2": {"B": 3.63, "Zr": 3.63}, "method": "Learned potentials made this structure. NEP89 quenched the two films, and PET-MAD relaxed them, and then, with every mass set to 25 u, melted the middle of the stack at 5000 K, held it at 3200 K for 4.5 ps, cooled it to 1400 K in 9 ps and then to 100 K, and relaxed it. r²SCAN at 500 eV (PAW, Γ point, dipole correction) then relaxed it for up to 12 steps, towards 0.12 eV/Å. Atoms tagged 0 stayed where the potentials put them, and those tagged 2 moved as one body. The undoped stacks' and crystalline oxides' values were calculated beforehand in the DFT code, with the same PAW files. A threshold shift is the vacuum step of a blank, which is the same stack with a layer of HfO₂, less this stack's.", "check_against_measurements": "This method missed its check: for six elements, differences between mean shifts were 0.32 V off, where 0.25 was allowed and predicting no change gives 0.44. That supports a large change's direction, and not its size. The other quantities are unchecked. No measured shift was compared for B. No measured shift was compared for Zr.", "limits": "There is no silicon channel, gate metal or fixed charge, and the layer was put at the interface by hand. The potentials have no explicit long-range electrostatics. PET-MAD's energies favour large dipoles more than r²SCAN's do, so it probably exaggerates differences between layers. The slab's free faces can set its gap. The melt's height is fixed by an assumed volume for each oxide, which the added thickness mostly repeats.", "note": "This is one small glass. Its step scatters from glass to glass by 0.6 to 1.2 V, depending on the layer, so only the mean of many is a prediction. A state's shares are as the DFT code divides it among the atoms, and another division would give other shares.", "zero_of_the_shifts": "The blank only adds HfO₂ to HfO₂, which should shift nothing, yet its vacuum step lies 0.26 ± 0.05 V from that of the stack with no layer, for an unknown cause. So the zero of these shifts is unsure by about that much, and those from the blank were mostly more negative than the measured ones. This layer's mean shift is negative from the blank and positive from the stack with no layer, so the calculation doesn't show which way it moves a threshold.", "threshold_shift_of_all_cells_V": {"mean": -0.126, "standard_error": 0.064, "cells": 127, "mean_from_the_stack_with_no_layer": 0.138}, "r2SCAN": {"vacuum_step_hafnia_less_silica_eV": -1.649, "slab_gap_eV": 3.509, "highest_filled_state_shares": {"Si": 0.0, "O": 0.94, "Hf": 0.0, "Zr": 0.04, "B": 0.01}, "lowest_empty_state_shares": {"Si": 0.0, "O": 0.4, "Hf": 0.59, "Zr": 0.0, "B": 0.0}, "threshold_shift_V": 0.105, "largest_force_left_eV_per_angstrom": 0.061, "dopants": {"B": {"effective_coordination_number": 2.95, "oxygen_bond_angstrom": 1.372, "share_of_its_oxygens_on_Si": 0.09, "share_of_its_oxygens_on_Hf": 0.27}, "Zr": {"effective_coordination_number": 4.58, "oxygen_bond_angstrom": 2.036, "share_of_its_oxygens_on_Si": 0.06, "share_of_its_oxygens_on_Hf": 0.47}}, "Si_O_Si_bridges": 47, "oxygens_on_one_Si": 2, "O_O_bonds": 0}, "structure_from_the_learned_potentials": {"cell_angstrom": [10.5, 10.5, 29.0], "elements": "Si O Si Si Si O O O O Si O O Si O O O O O Si O O Si O O Si Si O Si O Si O O O O Si O O Si O Si O O O Si Si O Si Si Si O Si O O O Si O O O O O O O O Si O O O O O Si O O Hf O Hf O O O O O O Hf O O O Hf Hf O Hf O O Hf Hf Hf O O Hf O Hf O O Hf Hf Hf O Hf O O O Hf O O Hf Hf Hf O O O O O O Hf O O Hf O O O O O O O O O O Hf O O Hf Hf O O O O O Zr B Zr O O O B B O O O O O O Zr O O Zr O O B", "tags": "0000100111000100000111001101100111011011100001101100001110011011110010002212121222122121222221112111211221222211221221211221112222211111121111111111111111111111111111", "positions_angstrom": [[8.664, 9.329, 6.274], [10.185, 8.838, 6.213], [7.684, 6.596, 6.127], [7.259, 2.282, 8.553], [7.834, 8.955, 11.623], [2.057, 10.131, 6.195], [5.978, 1.662, 7.759], [2.601, 5.673, 11.445], [4.326, 9.582, 14.795], [2.842, 2.396, 9.101], [9.453, 3.037, 5.28], [3.985, 9.291, 7.67], [4.941, 5.082, 6.3], [10.184, 10.485, 9.468], [10.035, 4.465, 7.529], [1.264, 8.725, 8.258], [8.048, 9.364, 7.794], [1.68, 3.224, 8.326], [7.469, 8.053, 8.593], [3.885, 0.037, 12.296], [3.539, 7.362, 9.545], [2.481, 0.571, 11.529], [6.226, 5.941, 5.784], [8.746, 0.332, 5.663], [5.263, 4.435, 9.261], [3.863, 6.52, 10.912], [8.416, 2.32, 7.437], [9.185, 0.827, 10.446], [4.163, 3.267, 9.329], [5.539, 1.998, 6.213], [4.389, 0.881, 5.943], [0.098, 6.074, 12.257], [0.126, 8.086, 10.581], [7.846, 1.382, 9.738], [3.386, 0.126, 6.984], [2.558, 1.887, 10.608], [0.56, 4.888, 9.993], [2.026, 5.938, 6.147], [8.651, 10.349, 11.608], [4.831, 9.247, 11.741], [6.733, 3.714, 9.172], [6.88, 1.986, 5.29], [7.811, 8.13, 5.525], [4.512, 8.522, 8.971], [0.859, 4.606, 8.443], [10.029, 2.016, 11.12], [0.293, 2.232, 12.549], [1.22, 8.806, 6.637], [1.093, 5.048, 11.525], [5.062, 5.463, 10.518], [9.922, 4.499, 5.9], [8.8, 5.603, 5.505], [1.813, 5.718, 7.748], [5.887, 7.891, 8.452], [10.335, 7.649, 12.136], [1.013, 3.678, 12.38], [6.368, 9.317, 12.245], [4.932, 5.23, 7.903], [3.539, 5.602, 5.682], [1.993, 9.848, 10.596], [1.47, 1.052, 12.71], [0.9, 5.006, 5.384], [4.842, 9.575, 10.153], [0.761, 9.276, 9.693], [7.755, 8.266, 10.153], [8.817, 4.656, 16.118], [4.967, 3.49, 5.989], [1.839, 7.519, 5.894], [3.227, 1.408, 16.171], [8.409, 1.913, 5.866], [7.998, 6.759, 7.741], [3.024, 1.074, 8.228], [6.248, 5.235, 22.194], [7.359, 3.485, 21.904], [4.722, 0.137, 19.576], [10.081, 10.482, 21.706], [9.024, 7.058, 14.876], [7.69, 1.736, 23.718], [9.672, 5.151, 18.416], [4.881, 1.732, 23.67], [10.08, 3.478, 21.702], [3.583, 10.482, 23.293], [0.424, 7.281, 17.566], [2.111, 10.481, 21.901], [7.361, 10.487, 21.904], [10.146, 0.157, 19.563], [0.996, 1.732, 22.183], [3.762, 4.832, 19.256], [0.998, 8.732, 22.186], [2.439, 8.733, 23.716], [2.438, 1.735, 23.709], [8.836, 3.482, 23.291], [0.998, 5.231, 22.184], [9.864, 3.378, 17.431], [9.24, 1.999, 18.796], [6.383, 3.042, 17.825], [6.248, 8.736, 22.192], [4.163, 5.517, 14.498], [10.286, 6.801, 19.56], [5.952, 5.275, 16.567], [4.832, 10.485, 21.71], [4.727, 6.804, 19.539], [2.18, 3.652, 19.682], [8.835, 10.484, 23.293], [7.692, 5.233, 23.72], [9.133, 6.513, 16.837], [10.133, 1.733, 23.662], [4.882, 5.234, 23.669], [2.11, 6.982, 21.902], [6.245, 1.735, 22.193], [3.106, 10.192, 18.504], [6.122, 1.662, 20.044], [3.584, 6.981, 23.294], [3.581, 3.482, 23.293], [7.479, 1.264, 17.979], [10.078, 6.981, 21.702], [4.882, 8.732, 23.666], [0.704, 10.256, 17.861], [2.439, 5.232, 23.715], [8.248, 10.157, 19.256], [0.399, 1.814, 16.377], [8.838, 6.982, 23.294], [7.692, 8.738, 23.72], [1.113, 1.69, 20.012], [5.358, 3.518, 19.431], [8.369, 2.302, 16.398], [4.83, 6.982, 21.709], [10.134, 5.23, 23.659], [4.83, 3.482, 21.711], [2.111, 3.484, 21.898], [10.134, 8.727, 23.662], [6.126, 5.28, 20.069], [0.548, 8.72, 19.973], [5.771, 8.761, 20.007], [8.517, 7.416, 18.736], [2.042, 1.367, 17.648], [1.084, 5.289, 20.131], [7.36, 6.986, 21.909], [2.013, 8.54, 17.871], [7.09, 8.775, 18.112], [5.43, 7.505, 17.843], [7.449, 7.685, 16.395], [2.909, 7.481, 19.203], [5.852, 10.468, 17.978], [10.152, 9.658, 14.61], [4.373, 1.287, 14.603], [4.71, 4.315, 14.077], [5.176, 6.803, 15.668], [6.594, 7.321, 14.283], [6.035, 1.81, 15.324], [3.658, 2.173, 19.17], [7.733, 7.429, 14.984], [0.825, 9.15, 14.215], [4.009, 3.144, 13.869], [8.778, 7.963, 12.462], [1.417, 3.401, 17.909], [1.926, 9.44, 15.001], [3.265, 8.006, 16.25], [4.288, 7.717, 11.97], [9.485, 0.818, 15.399], [6.101, 4.253, 14.031], [0.934, 8.4, 13.08], [6.885, 3.718, 15.76], [9.774, 2.017, 13.769], [8.15, 10.287, 16.719], [3.219, 9.013, 15.269]]}, "structure_after_r2SCAN": {"cell_angstrom": [10.5, 10.5, 29.0], "elements": "Si O Si Si Si O O O O Si O O Si O O O O O Si O O Si O O Si Si O Si O Si O O O O Si O O Si O Si O O O Si Si O Si Si Si O Si O O O Si O O O O O O O O Si O O O O O Si O O Hf O Hf O O O O O O Hf O O O Hf Hf O Hf O O Hf Hf Hf O O Hf O Hf O O Hf Hf Hf O Hf O O O Hf O O Hf Hf Hf O O O O O O Hf O O Hf O O O O O O O O O O Hf O O Hf Hf O O O O O Zr B Zr O O O B B O O O O O O Zr O O Zr O O B", "tags": "0000100111000100000111001101100111011011100001101100001110011011110010002212121222122121222221112111211221222211221221211221112222211111121111111111111111111111111111", "positions_angstrom": [[8.664, 9.329, 6.274], [10.185, 8.838, 6.213], [7.684, 6.596, 6.127], [7.259, 2.282, 8.553], [7.835, 8.902, 11.632], [2.057, 10.131, 6.195], [5.978, 1.662, 7.759], [2.584, 5.62, 11.417], [4.506, 9.358, 14.679], [2.841, 2.393, 9.103], [9.453, 3.037, 5.28], [3.985, 9.291, 7.67], [4.941, 5.082, 6.3], [10.165, 10.433, 9.501], [10.035, 4.465, 7.529], [1.264, 8.725, 8.258], [8.048, 9.364, 7.794], [1.68, 3.224, 8.326], [7.469, 8.053, 8.593], [3.89, -0.015, 12.302], [3.536, 7.352, 9.534], [2.498, 0.542, 11.523], [6.226, 5.941, 5.784], [8.746, 0.332, 5.663], [5.262, 4.428, 9.257], [3.839, 6.486, 10.891], [8.416, 2.32, 7.437], [9.159, 0.791, 10.456], [4.16, 3.263, 9.323], [5.539, 1.998, 6.213], [4.389, 0.881, 5.943], [0.078, 6.003, 12.249], [0.157, 8.034, 10.577], [7.843, 1.369, 9.729], [3.386, 0.126, 6.984], [2.578, 1.863, 10.611], [0.54, 4.846, 9.992], [2.026, 5.938, 6.147], [8.587, 10.329, 11.612], [4.825, 9.179, 11.762], [6.733, 3.711, 9.169], [6.88, 1.986, 5.29], [7.811, 8.13, 5.525], [4.512, 8.522, 8.971], [0.859, 4.606, 8.443], [10.009, 1.967, 11.14], [0.297, 2.164, 12.554], [1.22, 8.806, 6.637], [1.081, 4.985, 11.52], [5.06, 5.451, 10.517], [9.922, 4.499, 5.9], [8.8, 5.603, 5.505], [1.813, 5.718, 7.748], [5.887, 7.891, 8.452], [10.37, 7.582, 12.125], [1.011, 3.618, 12.385], [6.363, 9.212, 12.272], [4.932, 5.23, 7.903], [3.539, 5.602, 5.682], [2.01, 9.822, 10.587], [1.47, 0.987, 12.695], [0.9, 5.006, 5.384], [4.85, 9.539, 10.179], [0.768, 9.247, 9.703], [7.766, 8.224, 10.159], [9.035, 4.406, 16.094], [4.967, 3.49, 5.989], [1.839, 7.519, 5.894], [3.435, 1.169, 16.119], [8.409, 1.913, 5.866], [7.998, 6.759, 7.741], [3.024, 1.074, 8.228], [6.465, 5.008, 22.162], [7.577, 3.258, 21.871], [4.929, -0.089, 19.542], [10.298, 10.256, 21.674], [9.23, 6.768, 14.805], [7.908, 1.509, 23.685], [9.919, 4.929, 18.369], [5.099, 1.506, 23.637], [10.297, 3.251, 21.669], [3.801, 10.255, 23.26], [0.661, 7.058, 17.526], [2.329, 10.255, 21.868], [7.578, 10.26, 21.872], [10.374, -0.076, 19.539], [1.213, 1.505, 22.15], [3.981, 4.611, 19.228], [1.215, 8.505, 22.153], [2.657, 8.506, 23.683], [2.656, 1.508, 23.676], [9.053, 3.256, 23.258], [1.215, 5.004, 22.151], [10.081, 3.138, 17.419], [9.461, 1.774, 18.806], [6.557, 2.798, 17.781], [6.466, 8.51, 22.16], [4.342, 5.266, 14.503], [10.515, 6.573, 19.523], [6.17, 5.038, 16.544], [5.049, 10.258, 21.677], [4.966, 6.591, 19.503], [2.407, 3.426, 19.649], [9.052, 10.258, 23.26], [7.91, 5.007, 23.687], [9.377, 6.273, 16.79], [10.351, 1.506, 23.63], [5.099, 5.007, 23.636], [2.327, 6.755, 21.869], [6.463, 1.509, 22.16], [3.332, 9.972, 18.445], [6.353, 1.437, 20.008], [3.802, 6.755, 23.261], [3.799, 3.255, 23.26], [7.677, 1.044, 18.016], [10.296, 6.754, 21.67], [5.099, 8.505, 23.633], [0.923, 10.02, 17.843], [2.656, 5.005, 23.682], [8.477, 9.912, 19.236], [0.573, 1.568, 16.346], [9.055, 6.756, 23.261], [7.909, 8.512, 23.687], [1.336, 1.451, 19.99], [5.566, 3.298, 19.397], [8.556, 2.072, 16.445], [5.048, 6.756, 21.676], [10.351, 5.004, 23.626], [5.048, 3.256, 21.678], [2.328, 3.257, 21.865], [10.351, 8.501, 23.629], [6.349, 5.051, 20.031], [0.783, 8.487, 19.946], [5.982, 8.526, 19.982], [8.749, 7.176, 18.676], [2.244, 1.132, 17.598], [1.304, 5.056, 20.1], [7.577, 6.759, 21.877], [2.245, 8.315, 17.825], [7.341, 8.552, 18.052], [5.67, 7.282, 17.797], [7.702, 7.47, 16.332], [3.15, 7.253, 19.143], [6.068, 10.233, 17.969], [10.336, 9.447, 14.697], [4.583, 1.067, 14.549], [4.898, 4.075, 14.055], [5.384, 6.562, 15.646], [6.791, 7.05, 14.253], [6.261, 1.565, 15.264], [3.881, 1.94, 19.156], [7.946, 7.16, 14.931], [0.985, 8.953, 14.218], [4.2, 2.908, 13.8], [8.832, 7.961, 12.475], [1.63, 3.154, 17.889], [2.117, 9.176, 14.969], [3.513, 7.794, 16.198], [4.245, 7.666, 11.972], [9.603, 0.622, 15.369], [6.288, 4.008, 14.02], [1.028, 8.28, 13.036], [7.101, 3.477, 15.732], [9.802, 1.905, 13.789], [8.325, 10.067, 16.717], [3.422, 8.782, 15.201]]}, "run_times": ["melt and quench of 2 cells with the learned potential PET-MAD, 64 runs (166 atoms): 2,030 to 6,661 s each on 4 vCPUs (AMD EPYC, Intel Xeon).", "r²SCAN relaxation, 127 runs (166 atoms): 93 to 760 s each on 16 vCPUs (AMD EPYC, Intel Xeon).", "HSE06 single point, 4 runs (166 atoms): 392 to 608 s each on 16 vCPUs (AMD EPYC)."]}